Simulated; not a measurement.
{"formula": "SrMoO4", "space_group": "I4_1/a", "property": "lattice thermal conductivity", "of": {"temperature_K": 300}, "method": {"name": "the phonons' Boltzmann equation with three-phonon, four-phonon and isotope scattering, and wave-like tunnelling between branches, on forces from r²SCAN", "program": "The DFT code, phono3py 4.13 and FourPhonon 1.3, with our own scripts for the force constants", "known_error": "In our test of r²SCAN near 300 K on 44 crystals that are bonded in three dimensions, it lay typically 13% above single crystals' measured values and 50% above polycrystals', and one in ten was off by a factor of 2."}, "notes": ["The conductivity is a mean over directions, for the perfect lattice as it is at 0 K, whether or not that survives to this temperature.", "The force constants were fitted to the forces in 118 randomly displaced supercells, with Born charges found by perturbation theory with r²SCAN.", "The strongest bonds set the cubic forces' share, which says little of a loosely held atom.", "The carriers' medians are weighted by the heat that each mode carries, and that of the free path needn't be the product of the other two. These medians follow whichever modes still carry the heat, so more scattering can raise them.", "Branches are counted from the lowest at each wavevector.", "The phonons' mesh has 810 wavevectors, and a listed mode's share of the heat is that of all its equivalent wavevectors together. The modes nearest Γ also stand for the longer waves that the mesh misses, so their shares, and those of the lowest frequencies, depend on the mesh.", "Tunnelling between branches is in the conductivity, and is left out of the shares of the heat and of the medians. Tunnelling isn't calculated again for any figure in grains, with one isotope or without four-phonon scattering.", "The grains' walls are taken to scatter every phonon.", "Wavevectors q are in the reciprocal axes of the conventional cell.", "The remaining notes are on the crystal's structure and ground state.", "In a wide-gap oxide of Ti, V, Nb, Ta, Mo or W, the gap in r²SCAN is typically 0 to 15% below the measured edge of absorption, by our tests."], "caution": "The crystal's structure or ground state is in some doubt; see the notes after the results.", "structure": {"origin_choice": 2, "cell": {"a": 5.411, "c": 11.987}, "sites": [["Sr", "4a", 0, 0.25, 0.125], ["Mo", "4b", 0, 0.25, 0.625], ["O", "16f", 0.138, 0.0137, 0.7065]], "relaxed_in": "r²SCAN", "starting_structure": "a measured one from the Crystallography Open Database"}, "values": {"conductivity_W_per_m_K": 3.7, "conductivity_by_axis_W_per_m_K": {"a": 3.9, "b": 3.9, "c": 3.3}, "isotopically_pure_conductivity_W_per_m_K": 3.8, "conductivity_in_100_nm_grains_W_per_m_K": 2.9, "lattice_thermal_diffusivity_mm2_per_s": 1.7, "isochoric_heat_capacity_MJ_per_m3_K": 2.16, "heat_carriers": {"median_free_path_nm": 17, "median_speed_km_per_s": 2.5, "median_lifetime_ps": 6.0, "percent_of_heat_capacity_that_carries_half_the_heat": 1.8}, "frequency_below_which_heat_is_carried_cm-1": {"50%": 65, "90%": 192}, "percent_of_heat_by_frequency_cm-1": {"0 to 50": 36, "50 to 100": 38, "100 to 150": 14, "150 to 200": 3, "200 to 250": 2, "250 to 300": 1, "300 to 350": 1, "350 to 400": 2, "over 400": 4}, "percent_of_heat_by_branch": {"1": 27, "2": 22, "3": 23, "4": 4, "5": 3, "6": 3, "7 to 36": 19}, "modes_that_carry_the_most_heat": [{"branch": 3, "at": "q = (1/9, 0, 0)", "equivalent_wavevectors": 4, "frequency_cm-1": 35, "speed_km_per_s": 5.2, "lifetime_ps": 20, "percent_of_heat": 3.6}, {"branch": 3, "at": "q = (1/9, 0, 1/5)", "equivalent_wavevectors": 8, "frequency_cm-1": 44, "speed_km_per_s": 4.9, "lifetime_ps": 13, "percent_of_heat": 3.4}, {"branch": 2, "at": "q = (1/9, 0, 0)", "equivalent_wavevectors": 4, "frequency_cm-1": 21, "speed_km_per_s": 3.6, "lifetime_ps": 25, "percent_of_heat": 2.3}, {"branch": 1, "at": "q = (1/9, 0, 1/5)", "equivalent_wavevectors": 8, "frequency_cm-1": 23, "speed_km_per_s": 2.5, "lifetime_ps": 32, "percent_of_heat": 2.2}, {"branch": 1, "at": "q = (1/9, 1/9, 0)", "equivalent_wavevectors": 4, "frequency_cm-1": 23, "speed_km_per_s": 3.1, "lifetime_ps": 40, "percent_of_heat": 2.1}, {"branch": 3, "at": "q = (0, 0, 1/5)", "equivalent_wavevectors": 2, "frequency_cm-1": 26, "speed_km_per_s": 4.6, "lifetime_ps": 38, "percent_of_heat": 2.0}, {"branch": 1, "at": "q = (1/9, 0, 0)", "equivalent_wavevectors": 4, "frequency_cm-1": 19, "speed_km_per_s": 2.8, "lifetime_ps": 34, "percent_of_heat": 1.8}, {"branch": 1, "at": "q = (1/9, 1/9, 1/5)", "equivalent_wavevectors": 8, "frequency_cm-1": 27, "speed_km_per_s": 2.5, "lifetime_ps": 26, "percent_of_heat": 1.6}], "heat_capacity_weighted_anharmonic_linewidth_percent_of_frequency": 2.1, "cubic_forces_at_classical_thermal_displacements_percent_of_harmonic": 14, "four_phonon_percent_of_heat_carrying_phonons_scattering": 8, "tunnelling_percent_of_conductivity": 7}, "measured": ["The measured thermal conductivity of the lattice is 4.16 W/(m K), along c (quoted by Farley, thesis, 1973).", "The measured thermal conductivity of the lattice is 4.2 W/(m K), in the basal plane, at 300 K, on a single crystal (Popov et al., Crystallography Reports, 2015).", "Defects scatter too, so a real sample's value tends to lie below a perfect crystal's.", "Measured: thermal conductivity 4.2 W/(m K) (tetragonal, single crystal, along c, 300 K).", "Measured: thermal conductivity 4 W/(m K) (tetragonal, single crystal, along a, 300 K)."], "ground_state": {"method": "r²SCAN", "program": "dft", "energy_above_hull_meV_per_atom": 0, "magnetic_order": "none"}, "notes_on_the_results": {"notes": ["The conductivity would be 12% higher without four-phonon scattering, and unchanged in the relaxation-time approximation.", "Our own correction for the longest sound waves, which phono3py's mesh samples poorly, gives 10% of the conductivity.", "A separate calculation of its harmonic spectrum, by frozen waves, found no imaginary mode at its own wavevectors.", "The remaining notes are on the crystal's structure and ground state.", "Learned potentials relaxed some other structures of this formula and put them higher, and DFT didn't calculate them, so one may still be lower."]}, "run_times": {"this_property": ["Drawing of randomly displaced supercells: 2 s on 4 vCPUs (AMD EPYC).", "r²SCAN single point, 102 runs: from 10 s (36 atoms, 4 k-points) to 95 s (60 atoms, 4 k-points) on 4 vCPUs, summing to 59 min.", "r²SCAN single point, 20 runs: from 7 s (36 atoms, 18 k-points) to 21 s (60 atoms, 6 k-points) on 16 vCPUs (AMD EPYC), summing to 3.6 min.", "r²SCAN DFPT permittivity and Born charges with their ground state (12 atoms, 75 k-points): 31 s on 16 vCPUs (AMD EPYC).", "phono3py and FourPhonon, phonon Boltzmann transport with three-phonon scattering and randomly sampled four-phonon processes, after a fit of force constants to given forces (12 atoms, 810 three-phonon q-points): 2.9 min on 16 vCPUs (Intel Xeon).", "Together these used 5.8 vCPU-hours."]}}